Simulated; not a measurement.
{"formula": "Gd2C2BrCl", "space_group": "Cm", "property": "magnetic ground state among collinear orders", "method": {"name": "r²SCAN+rVV10", "program": "dft", "known_error": "On compounds whose moments are Gd's in our tests, it told rightly whether a magnet has a net moment or is an antiferromagnet in 74 of 88, and gave a net moment to 14 of the 68 antiferromagnets. Its competing phases and elements may have used any of our builds. Put on one zero, their energies agreed within 0.13 meV per atom in nine of ten, but about one magnetic run in fifty ended in another state."}, "notes": ["The moments are spins alone, and a site's is that within a sphere whose radius is about 0.4 of its atom's shortest bond.", "A label such as Gd1 counts that element's sites, in the structure's order.", "Without a U, r²SCAN+rVV10 can turn an insulating oxide or halide with moments into a metal."], "caution": "Some of these results are doubtful; see the notes after them.", "structure": {"cell": {"a": 6.969, "b": 3.808, "c": 9.633, "beta": 94.96}, "sites": [["Gd", "2a", 0, 0, 0], ["Gd", "2a", 0.2881, 0, 0.3107], ["C", "2a", 0.5701, 0, 0.1944], ["C", "2a", 0.7177, 0, 0.1161], ["Br", "2a", 0.3179, 0, 0.8032], ["Cl", "2a", 0.9648, 0, 0.4864]], "relaxed_in": "r²SCAN+rVV10", "starting_structure": "a calculated one from the Open Quantum Materials Database"}, "values": {"magnetic_order": "antiferromagnetic", "kind_of_order_is_decided_in_this_method": true, "net_moment_μB_per_formula_unit": 0.0, "site_moments_μB": {"Gd1": [6.9, -6.9], "Gd2": [6.89, -6.89], "C1": [0.03, -0.03], "C2": [0.03, -0.03]}, "list_of_orders": [{"order": "the ground state's order (spins opposed in all of the Gd1–Gd2 pairs at 3.45 Å, none of the Gd1–Gd1 pairs at 3.80 Å, none of the Gd1–Gd2 pairs at 3.95 Å, all at 6.95 Å, none at 7.11 Å and all at 7.12 Å)", "energy_meV_per_magnetic_atom": -11.5}, {"order": "spins opposed in all of the Gd1–Gd2 pairs at 3.45 Å, none of the Gd1–Gd1 pairs at 3.80 Å, none of the Gd1–Gd2 pairs at 3.95 Å, none at 6.95 Å, all at 7.11 Å and all at 7.12 Å", "energy_meV_per_magnetic_atom": -8.5}, {"order": "spins opposed in none of the Gd1–Gd2 pairs at 3.45 Å, none of the Gd1–Gd1 pairs at 3.80 Å, all of the Gd1–Gd2 pairs at 3.95 Å, none at 6.95 Å, all at 7.11 Å and none at 7.12 Å", "energy_meV_per_magnetic_atom": -8.2}, {"order": "parallel spins", "energy_meV_per_magnetic_atom": 0}]}, "ground_state": {"method": "r²SCAN+rVV10", "program": "dft", "energy_above_hull_meV_per_atom": 1}, "notes_on_the_results": {"notes": ["By their coarse meshes of k-points, the list's energies can be several meV off.", "Spins are opposed in all of the Gd1–Gd2 pairs at 3.46 Å and in none of the Gd1–Gd1 pairs at 3.81 Å.", "This is the lowest state found from 12 collinear starts. The list's distances and energies, per Gd, are from rougher runs with fewer k-points, on the structure relaxed from parallel spins. With the two compared states relaxed and with the full k-points, this state lies 11.6 meV per Gd below parallel spins. The list leaves out further states, from −8.1 up.", "r²SCAN+rVV10 can choose the wrong magnetic order in a metal."]}}